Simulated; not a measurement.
{"material": "ZrRu on Si(001)", "family": "metallic compounds on silicon and germanium", "design": {"semiconductor": "Si", "face": "(001)", "contact": "ZrRu"}, "name": "ZrRu on Si(001)", "semiconductor": "Si", "semiconductor_face": "(001)", "contact": "ZrRu", "contact_structure": "relaxed from COD 1539013", "contact_space_group": "Pm-3m", "spin": "none, so any magnetic order is left out", "terminating_element": null, "segregated_element": null, "method": "Periodic cells of alternating semiconductor and contact, each with two interfaces and its own orientation of the contact, which takes the strain. The learned potential PET-MAD chose each cell's endings and arrangement. Our DFT code then relaxed all but the semiconductor's middle in r²SCAN (PAW, 480 eV). A barrier joins r²SCAN's Fermi level to the bulk's HSE06 band edges through the electrostatic potential in that middle, with spin–orbit coupling in the valence edge. It and the interface energy are means of the cell's two interfaces. The interface energy is against the bulk semiconductor and the strained contact, whose strain energy is the learned potential's, at the chemical potentials given, which are in the middle of any range that is left free, and against the pure element for any added atoms. That with no reservoir has each cell at the potentials that favour it least, of those that the two crystals allow. A relaxation has settled once its forces are under 0.12 eV/Å and the next step promises under 0.03 eV, or once they are under 0.35 eV/Å and two steps have gained under 0.03 eV.", "check_against_measurements": {"summary": "This method failed its comparison with measurements on such contacts. Against published barriers of 12 compound contacts on Si and Ge, half of them sputtered nitrides and most with one reading, it was 0.30 eV off (root mean square). The difference between two contacts was 0.36 eV off, which is worse than the 0.26 eV of predicting none, and had the right sign in only 7 of 18 pairs that differ by 0.2 eV or more. Three of the nitrides, including the worst miss, had an amorphous layer at the interface, which the calculation lacks, but it fails without them too. SiGe and interface energies are unchecked. So these values are this method's, and aren't known to be a real contact's.", "properties": {}}, "notes": ["every interface is clean and at 0 K; the search lets the outer 3 to 4 Å of each crystal mix, which for a reactive metal can take up most or all of the contact, as that may be only 11 Å thick", "the search is short and can miss the lowest arrangement, and the barriers have no image lowering or band bending", "the k-mesh is shifted to leave out the zone's centre, so states at a band's very edge aren't sampled; a negative barrier means that the Fermi level lies in the band, and its size is rough", "VASP supplied the band edges' small steps from the k-mesh to the true extrema, and the spin–orbit shift"], "caution": "Some of these results are doubtful; see the notes after them.", "electron_barrier_eV": 0.3, "hole_barrier_eV": 0.82, "hse06_band_gap_eV": 1.12, "interface_energy_J_per_m2": 0.36, "interface_energy_with_no_reservoir_J_per_m2": 0.55, "values_are": "means over the cells", "cells_without_a_result": 0, "barrier_standard_error_eV": 0.1, "barrier_standard_error_is": "from the 0.14 eV by which such a contact's cells usually scatter", "chemical_potentials_against_the_elements_eV": {"Si": 0.0, "Zr": -0.73, "Ru": -0.73}, "cells": [{"contact_face": "(111)", "contact_strains_percent": [0.1, -3.6], "area_angstrom2": 88.8, "formula": "Ru34Si107Zr33", "electron_barrier_eV": 0.28, "hole_barrier_eV": 0.84, "interface_energy_J_per_m2": 0.37, "rough_electron_barriers_at_the_semiconductors_upper_and_lower_faces_from_the_field_in_its_middle_eV": [0.41, 0.14], "k_mesh": [4, 2, 1], "largest_force_eV_per_angstrom": 0.113, "relaxation_settled": true, "thickest_mixed_layer_angstrom": 2.0, "contact_atoms": 67, "contact_atoms_over_3.6_angstrom_from_the_semiconductors": 35, "structure_from_the_learned_potential": {"lattice_angstrom": [[-7.693, 0.0, 0.0], [-3.846, -11.539, 0.0], [2.678, 4.399, 36.572]], "species": ["Zr", "Zr", "Zr", "Zr", "Zr", "Ru", "Ru", "Ru", "Ru", "Ru", "Zr", "Zr", "Zr", "Zr", "Zr", "Ru", "Ru", "Ru", "Si", "Ru", "Si", "Si", "Si", "Si", "Si", "Zr", "Si", "Si", "Zr", "Si", "Si", "Si", "Si", "Si", "Si", "Si", "Si", "Si", "Si", "Si", "Si", "Si", "Si", "Si", "Si", "Si", "Si", "Si", "Si", "Si", "Si", "Si", "Si", "Si", "Si", "Si", "Si", "Si", "Si", "Si", "Si", "Si", "Si", "Si", "Si", "Si", "Si", "Si", "Si", "Si", "Si", "Si", "Si", "Si", "Si", "Si", "Si", "Si", "Si", "Si", "Si", "Si", "Si", "Si", "Si", "Si", "Si", "Si", "Si", "Si", "Si", "Si", "Si", "Si", "Si", "Si", "Si", "Si", "Si", "Si", "Si", "Si", "Si", "Si", "Si", "Si", "Si", "Si", "Si", "Si", "Si", "Si", "Si", "Si", "Si", "Si", "Si", "Si", "Si", "Si", "Si", "Si", "Si", "Zr", "Si", "Si", "Si", "Si", "Si", "Ru", "Ru", "Ru", "Ru", "Ru", "Zr", "Zr", "Zr", "Zr", "Zr", "Ru", "Ru", "Ru", "Ru", "Ru", "Zr", "Zr", "Zr", "Zr", "Zr", "Ru", "Ru", "Ru", "Ru", "Ru", "Zr", "Zr", "Zr", "Zr", "Zr", "Ru", "Ru", "Ru", "Ru", "Ru", "Zr", "Zr", "Zr", "Zr", "Zr", "Ru", "Ru", "Ru", "Ru", "Ru"], "cartesian_positions_angstrom": [[-3.134, -3.419, -15.516], [-7.059, -5.738, -15.445], [-3.162, -8.04, -15.391], [-7.1, -10.424, -15.34], [-7.081, -1.111, -15.344], [-4.495, -5.813, -14.628], [-8.208, -3.434, -14.472], [-4.509, -1.039, -14.417], [-4.528, -10.465, -14.381], [-8.374, -7.992, -14.35], [-5.731, -8.146, -13.521], [-5.461, -3.394, -13.489], [-2.02, -5.469, -13.326], [-9.77, -10.208, -13.217], [-2.126, -1.54, -13.125], [-7.086, -5.737, -12.656], [-6.985, -1.222, -12.583], [-7.031, -10.339, -12.561], [-4.748, -5.778, -12.328], [-3.156, -7.707, -12.292], [-7.962, -3.514, -12.032], [-4.672, -10.865, -11.99], [-4.626, -0.724, -11.991], [-8.306, -7.859, -11.933], [-3.302, -3.804, -11.563], [-5.782, -7.525, -10.494], [-3.32, -6.018, -10.495], [-3.668, -9.343, -10.485], [-5.747, -4.018, -10.428], [-7.674, -9.665, -10.351], [-7.684, -1.814, -10.336], [-7.897, -5.728, -10.345], [-3.782, -1.964, -10.184], [-9.579, -9.665, -8.964], [-5.685, -9.639, -8.923], [-1.844, -1.849, -8.891], [-5.79, -1.884, -8.822], [-9.545, -5.786, -8.739], [-6.27, -5.795, -8.575], [-1.93, -3.789, -7.513], [-9.593, -7.774, -7.51], [-5.716, -11.511, -7.501], [-9.596, -11.501, -7.497], [-5.782, -7.768, -7.451], [-5.803, -3.813, -7.432], [-7.711, -7.718, -6.11], [-7.738, -3.832, -6.105], [-3.82, -7.697, -6.136], [-3.838, -3.844, -6.126], [-3.816, 0.012, -6.139], [0.03, 0.006, -6.118], [-7.693, -5.77, -4.76], [-7.693, -1.923, -4.76], [-3.846, -5.77, -4.76], [-3.846, -1.923, -4.76], [-7.693, -9.616, -4.76], [-3.846, -9.616, -4.76], [-5.77, -9.616, -3.4], [-5.77, -5.77, -3.4], [-9.616, -9.616, -3.4], [-1.923, -5.77, -3.4], [-1.923, -1.923, -3.4], [-5.77, -1.923, -3.4], [-5.77, -7.693, -2.04], [-5.77, -3.846, -2.04], [-9.616, -7.693, -2.04], [-1.923, -3.846, -2.04], [-1.923, 0.0, -2.04], [-5.77, 0.0, -2.04], [0.0, 0.0, -0.68], [-3.846, -7.693, -0.68], [-3.846, 0.0, -0.68], [-7.693, -7.693, -0.68], [-7.693, -3.846, -0.68], [-3.846, -3.846, -0.68], [-3.846, -9.616, 0.68], [-3.846, -5.77, 0.68], [-7.693, -9.616, 0.68], [-7.693, -5.77, 0.68], [-7.693, -1.923, 0.68], [-3.846, -1.923, 0.68], [-5.77, -1.923, 2.04], [-9.616, -9.616, 2.04], [-1.923, -1.923, 2.04], [-5.77, -9.616, 2.04], [-5.77, -5.77, 2.04], [-1.923, -5.77, 2.04], [-5.77, 0.0, 3.4], [-9.616, -7.693, 3.4], [-1.923, 0.0, 3.4], [-5.77, -7.693, 3.4], [-5.77, -3.846, 3.4], [-1.923, -3.846, 3.4], [-3.846, -3.846, 4.76], [-3.846, 0.0, 4.76], [-7.693, -3.846, 4.76], [0.0, 0.0, 4.76], [-3.846, -7.693, 4.76], [-7.693, -7.693, 4.76], [-3.862, -1.934, 6.178], [-7.701, -9.619, 6.16], [-7.675, -1.944, 6.175], [-3.83, -9.622, 6.154], [-3.864, -5.761, 6.057], [-7.708, -5.754, 6.032], [-1.926, -5.758, 7.327], [-5.807, -5.615, 7.354], [-5.762, -9.681, 7.534], [-1.92, -2.044, 7.547], [-9.61, -9.601, 7.552], [-5.772, -1.91, 7.615], [-5.874, -7.499, 8.648], [-9.624, -7.563, 8.754], [-1.981, -4.054, 8.888], [-9.596, -11.483, 8.971], [-1.886, -0.194, 8.99], [-5.817, -3.897, 8.964], [-3.834, -7.078, 10.041], [-7.798, -7.365, 10.219], [-3.939, -4.609, 10.244], [-7.761, -4.316, 10.284], [-3.838, -0.343, 10.334], [-7.629, -0.03, 10.408], [-5.507, -9.268, 10.444], [-6.878, -5.962, 11.946], [-6.773, -1.62, 11.94], [-3.024, -8.409, 11.961], [-2.85, -3.365, 11.96], [-7.001, -10.529, 12.143], [-4.41, -6.19, 12.301], [-8.154, -8.286, 12.481], [-4.279, -1.352, 12.544], [-4.356, -10.459, 12.596], [-8.129, -3.669, 12.565], [-9.511, -5.964, 13.205], [-5.474, -3.742, 13.197], [-9.493, -10.618, 13.299], [-1.661, -1.286, 13.297], [-5.614, -8.273, 13.458], [-6.894, -5.97, 14.333], [-6.829, -1.406, 14.356], [-2.988, -3.639, 14.352], [-3.033, -8.259, 14.379], [-6.889, -10.592, 14.467], [-8.119, -3.673, 15.328], [-4.287, -1.376, 15.347], [-8.205, -8.259, 15.359], [-4.299, -5.943, 15.34], [-4.287, -10.602, 15.42], [-9.447, -10.588, 16.3], [-5.617, -8.26, 16.316], [-9.46, -5.958, 16.274], [-5.577, -3.685, 16.278], [-1.726, -1.365, 16.294], [-3.034, -3.68, 17.303], [-6.855, -1.375, 17.295], [-6.891, -10.571, 17.309], [-3.056, -8.254, 17.309], [-6.907, -5.959, 17.294], [-4.32, -1.366, 18.25], [-4.314, -10.577, 18.259], [-8.2, -8.255, 18.276], [-4.353, -5.977, 18.278], [-8.176, -3.67, 18.263], [-9.492, -5.974, 19.268], [-5.624, -3.681, 19.247], [-1.766, -1.368, 19.181], [-9.429, -10.56, 19.214], [-5.654, -8.244, 19.239], [-3.087, -3.709, 20.226], [-6.904, -1.338, 20.207], [-6.871, -10.56, 20.196], [-3.092, -8.292, 20.25], [-6.955, -5.938, 20.271]]}, "structure_relaxed_in_r2scan": {"lattice_angstrom": [[-7.693, 0.0, 0.0], [-3.846, -11.539, 0.0], [2.719, 4.361, 36.569]], "species": ["Zr", "Zr", "Zr", "Zr", "Zr", "Ru", "Ru", "Ru", "Ru", "Ru", "Zr", "Zr", "Zr", "Zr", "Zr", "Ru", "Ru", "Ru", "Si", "Ru", "Si", "Si", "Si", "Si", "Si", "Zr", "Si", "Si", "Zr", "Si", "Si", "Si", "Si", "Si", "Si", "Si", "Si", "Si", "Si", "Si", "Si", "Si", "Si", "Si", "Si", "Si", "Si", "Si", "Si", "Si", "Si", "Si", "Si", "Si", "Si", "Si", "Si", "Si", "Si", "Si", "Si", "Si", "Si", "Si", "Si", "Si", "Si", "Si", "Si", "Si", "Si", "Si", "Si", "Si", "Si", "Si", "Si", "Si", "Si", "Si", "Si", "Si", "Si", "Si", "Si", "Si", "Si", "Si", "Si", "Si", "Si", "Si", "Si", "Si", "Si", "Si", "Si", "Si", "Si", "Si", "Si", "Si", "Si", "Si", "Si", "Si", "Si", "Si", "Si", "Si", "Si", "Si", "Si", "Si", "Si", "Si", "Si", "Si", "Si", "Si", "Si", "Si", "Si", "Zr", "Si", "Si", "Si", "Si", "Si", "Ru", "Ru", "Ru", "Ru", "Ru", "Zr", "Zr", "Zr", "Zr", "Zr", "Ru", "Ru", "Ru", "Ru", "Ru", "Zr", "Zr", "Zr", "Zr", "Zr", "Ru", "Ru", "Ru", "Ru", "Ru", "Zr", "Zr", "Zr", "Zr", "Zr", "Ru", "Ru", "Ru", "Ru", "Ru", "Zr", "Zr", "Zr", "Zr", "Zr", "Ru", "Ru", "Ru", "Ru", "Ru"], "cartesian_positions_angstrom": [[-3.18, -3.346, -15.478], [-7.11, -5.672, -15.462], [-3.227, -7.966, -15.42], [-7.11, -10.367, -15.398], [-7.138, -1.053, -15.366], [-4.545, -5.719, -14.695], [-8.259, -3.398, -14.484], [-4.536, -0.974, -14.446], [-4.543, -10.344, -14.463], [-8.425, -7.921, -14.436], [-5.802, -8.1, -13.578], [-5.509, -3.319, -13.48], [-2.082, -5.447, -13.32], [-9.778, -10.122, -13.316], [-2.185, -1.606, -12.995], [-7.232, -5.741, -12.526], [-6.991, -1.068, -12.578], [-7.026, -10.288, -12.584], [-4.86, -5.817, -12.389], [-3.237, -7.735, -12.19], [-7.988, -3.479, -12.051], [-4.703, -10.759, -12.042], [-4.677, -0.621, -12.002], [-8.389, -7.869, -11.961], [-3.392, -3.761, -11.634], [-5.819, -7.56, -10.514], [-3.462, -5.942, -10.495], [-3.716, -9.366, -10.417], [-5.731, -4.048, -10.416], [-7.692, -9.645, -10.378], [-7.643, -1.879, -10.379], [-7.841, -5.779, -10.215], [-3.785, -1.906, -10.23], [-9.582, -9.663, -8.961], [-5.703, -9.673, -8.909], [-1.83, -1.864, -8.928], [-5.769, -1.875, -8.826], [-9.621, -5.774, -8.782], [-6.139, -5.813, -8.546], [-1.922, -3.793, -7.529], [-9.595, -7.758, -7.524], [-5.719, -11.545, -7.506], [-9.593, -11.498, -7.496], [-5.783, -7.814, -7.435], [-5.8, -3.802, -7.412], [-7.712, -7.712, -6.108], [-7.734, -3.833, -6.106], [-3.814, -7.703, -6.135], [-3.824, -3.835, -6.128], [-3.815, 0.006, -6.14], [0.027, 0.004, -6.122], [-7.693, -5.77, -4.76], [-7.693, -1.923, -4.76], [-3.846, -5.77, -4.76], [-3.846, -1.923, -4.76], [-7.693, -9.616, -4.76], [-3.846, -9.616, -4.76], [-5.77, -9.616, -3.4], [-5.77, -5.77, -3.4], [-9.616, -9.616, -3.4], [-1.923, -5.77, -3.4], [-1.923, -1.923, -3.4], [-5.77, -1.923, -3.4], [-5.77, -7.693, -2.04], [-5.77, -3.846, -2.04], [-9.616, -7.693, -2.04], [-1.923, -3.846, -2.04], [-1.923, 0.0, -2.04], [-5.77, 0.0, -2.04], [0.0, 0.0, -0.68], [-3.846, -7.693, -0.68], [-3.846, 0.0, -0.68], [-7.693, -7.693, -0.68], [-7.693, -3.846, -0.68], [-3.846, -3.846, -0.68], [-3.846, -9.616, 0.68], [-3.846, -5.77, 0.68], [-7.693, -9.616, 0.68], [-7.693, -5.77, 0.68], [-7.693, -1.923, 0.68], [-3.846, -1.923, 0.68], [-5.77, -1.923, 2.04], [-9.616, -9.616, 2.04], [-1.923, -1.923, 2.04], [-5.77, -9.616, 2.04], [-5.77, -5.77, 2.04], [-1.923, -5.77, 2.04], [-5.77, 0.0, 3.4], [-9.616, -7.693, 3.4], [-1.923, 0.0, 3.4], [-5.77, -7.693, 3.4], [-5.77, -3.846, 3.4], [-1.923, -3.846, 3.4], [-3.846, -3.846, 4.76], [-3.846, 0.0, 4.76], [-7.693, -3.846, 4.76], [0.0, 0.0, 4.76], [-3.846, -7.693, 4.76], [-7.693, -7.693, 4.76], [-3.866, -1.932, 6.171], [-7.7, -9.615, 6.152], [-7.677, -1.946, 6.166], [-3.829, -9.618, 6.156], [-3.864, -5.761, 6.066], [-7.694, -5.754, 6.036], [-1.912, -5.745, 7.324], [-5.805, -5.603, 7.384], [-5.765, -9.678, 7.526], [-1.92, -2.046, 7.526], [-9.602, -9.588, 7.55], [-5.775, -1.872, 7.604], [-5.878, -7.525, 8.653], [-9.623, -7.546, 8.756], [-2.002, -4.036, 8.883], [-9.576, -11.45, 8.98], [-1.872, -0.207, 8.968], [-5.843, -3.842, 8.963], [-3.854, -7.107, 10.051], [-7.798, -7.372, 10.238], [-3.96, -4.567, 10.23], [-7.788, -4.262, 10.291], [-3.801, -0.307, 10.32], [-7.621, -0.04, 10.391], [-5.496, -9.311, 10.475], [-6.954, -5.904, 11.974], [-6.826, -1.59, 11.966], [-3.026, -8.39, 11.964], [-2.903, -3.4, 11.996], [-7.078, -10.52, 12.155], [-4.458, -6.096, 12.173], [-8.166, -8.265, 12.482], [-4.335, -1.328, 12.541], [-4.37, -10.438, 12.584], [-8.183, -3.656, 12.577], [-9.578, -5.957, 13.285], [-5.512, -3.718, 13.276], [-9.528, -10.595, 13.385], [-1.715, -1.265, 13.357], [-5.608, -8.208, 13.452], [-6.901, -5.932, 14.417], [-6.871, -1.368, 14.424], [-3.02, -3.609, 14.44], [-3.042, -8.258, 14.458], [-6.896, -10.525, 14.515], [-8.15, -3.642, 15.39], [-4.317, -1.336, 15.389], [-8.198, -8.227, 15.398], [-4.32, -5.922, 15.378], [-4.333, -10.554, 15.449], [-9.456, -10.555, 16.31], [-5.624, -8.228, 16.337], [-9.464, -5.935, 16.284], [-5.603, -3.634, 16.3], [-1.756, -1.326, 16.297], [-3.058, -3.641, 17.314], [-6.886, -1.33, 17.306], [-6.909, -10.539, 17.325], [-3.064, -8.232, 17.326], [-6.9, -5.938, 17.312], [-4.337, -1.333, 18.252], [-4.334, -10.546, 18.252], [-8.202, -8.228, 18.27], [-4.353, -5.943, 18.264], [-8.19, -3.633, 18.251], [-9.49, -5.945, 19.229], [-5.645, -3.647, 19.236], [-1.776, -1.324, 19.166], [-9.457, -10.54, 19.218], [-5.654, -8.24, 19.238], [-3.089, -3.66, 20.168], [-6.917, -1.316, 20.162], [-6.898, -10.526, 20.174], [-3.085, -8.249, 20.205], [-6.942, -5.926, 20.24]]}}, {"contact_face": "(110)", "contact_strains_percent": [3.8, -5.1], "area_angstrom2": 74.0, "formula": "Ru24Si88Zr28", "electron_barrier_eV": 0.32, "hole_barrier_eV": 0.8, "interface_energy_J_per_m2": 0.35, "k_mesh": [6, 2, 1], "largest_force_eV_per_angstrom": 0.117, "relaxation_settled": true, "thickest_mixed_layer_angstrom": 2.8, "contact_atoms": 52, "contact_atoms_over_3.6_angstrom_from_the_semiconductors": 20, "structure_from_the_learned_potential": {"lattice_angstrom": [[3.846, 3.846, 0.0], [-11.539, 7.693, 0.0], [-5.089, 1.2, 35.356]], "species": ["Zr", "Zr", "Zr", "Ru", "Zr", "Ru", "Ru", "Ru", "Zr", "Ru", "Si", "Si", "Si", "Ru", "Si", "Si", "Zr", "Ru", "Ru", "Zr", "Si", "Si", "Si", "Si", "Zr", "Si", "Si", "Si", "Si", "Si", "Si", "Si", "Si", "Si", "Si", "Si", "Si", "Si", "Si", "Si", "Si", "Si", "Si", "Si", "Si", "Si", "Si", "Si", "Si", "Si", "Si", "Si", "Si", "Si", "Si", "Si", "Si", "Si", "Si", "Si", "Si", "Si", "Si", "Si", "Si", "Si", "Si", "Si", "Si", "Si", "Si", "Si", "Si", "Si", "Si", "Si", "Si", "Si", "Si", "Si", "Si", "Si", "Si", "Si", "Si", "Si", "Si", "Si", "Si", "Si", "Si", "Si", "Si", "Si", "Si", "Si", "Si", "Si", "Si", "Si", "Zr", "Zr", "Zr", "Zr", "Zr", "Ru", "Si", "Si", "Si", "Si", "Ru", "Ru", "Ru", "Ru", "Zr", "Zr", "Zr", "Ru", "Zr", "Zr", "Ru", "Ru", "Ru", "Ru", "Ru", "Zr", "Zr", "Zr", "Zr", "Zr", "Ru", "Ru", "Ru", "Ru", "Ru", "Zr", "Zr", "Zr", "Zr", "Zr"], "cartesian_positions_angstrom": [[-3.1, 6.075, -14.174], [-9.381, 7.601, -14.101], [-0.804, 0.804, -13.98], [-4.296, 8.628, -14.087], [0.048, 5.412, -13.94], [-1.938, 3.541, -13.991], [1.106, 2.666, -14.013], [-5.068, 4.167, -14.054], [-6.334, 6.803, -13.88], [-7.376, 9.506, -13.996], [-3.6, 3.946, -12.174], [-2.785, 8.138, -12.148], [-0.453, 3.448, -12.011], [-4.414, 6.316, -11.944], [1.949, 3.447, -11.809], [-8.062, 8.133, -11.821], [-5.462, 9.298, -11.673], [-1.497, 5.944, -11.701], [-2.235, 2.002, -11.481], [0.661, 0.988, -11.126], [-6.594, 6.383, -10.864], [-8.036, 9.911, -10.252], [-3.801, 5.178, -9.956], [-3.767, 2.805, -9.913], [-3.841, 7.857, -9.492], [-1.532, 1.865, -9.111], [-5.923, 9.649, -8.927], [-1.777, 5.753, -8.875], [1.648, 1.924, -8.764], [-5.757, 5.821, -8.66], [-1.779, 3.764, -7.592], [1.915, 3.914, -7.556], [-9.654, 7.674, -7.49], [-5.823, 7.789, -7.414], [-1.934, 7.65, -7.397], [3.814, 3.837, -6.134], [-3.875, 7.698, -6.081], [-7.754, 7.691, -6.102], [0.044, 3.866, -6.122], [-3.748, 3.838, -6.173], [0.0, 1.923, -4.76], [-7.693, 5.77, -4.76], [-7.693, 9.616, -4.76], [0.0, 5.77, -4.76], [-3.846, 5.77, -4.76], [-5.77, 9.616, -3.4], [-1.923, 5.77, -3.4], [-5.77, 5.77, -3.4], [1.923, 1.923, -3.4], [-1.923, 1.923, -3.4], [-9.616, 7.693, -2.04], [-1.923, 7.693, -2.04], [-5.77, 7.693, -2.04], [1.923, 3.846, -2.04], [-1.923, 3.846, -2.04], [-3.846, 7.693, -0.68], [0.0, 3.846, -0.68], [-3.846, 3.846, -0.68], [-7.693, 7.693, -0.68], [3.846, 3.846, -0.68], [-7.693, 5.77, 0.68], [0.0, 5.77, 0.68], [-3.846, 5.77, 0.68], [-7.693, 9.616, 0.68], [0.0, 1.923, 0.68], [-1.923, 5.77, 2.04], [1.923, 1.923, 2.04], [-1.923, 1.923, 2.04], [-5.77, 5.77, 2.04], [-5.77, 9.616, 2.04], [-1.923, 7.693, 3.4], [1.923, 3.846, 3.4], [-1.923, 3.846, 3.4], [-5.77, 7.693, 3.4], [-9.616, 7.693, 3.4], [0.0, 3.846, 4.76], [-7.693, 7.693, 4.76], [3.846, 3.846, 4.76], [-3.846, 3.846, 4.76], [-3.846, 7.693, 4.76], [0.011, 5.767, 6.108], [-7.706, 9.613, 6.127], [-0.01, 1.923, 6.121], [-3.839, 5.78, 6.122], [-7.702, 5.767, 6.135], [-1.898, 5.77, 7.456], [-5.765, 5.787, 7.472], [-1.93, 1.928, 7.479], [-9.634, 9.617, 7.479], [-5.792, 9.582, 7.496], [-5.704, 3.855, 8.803], [-9.648, 7.683, 8.845], [-1.902, 3.861, 8.862], [1.901, 3.859, 8.862], [-5.79, 7.67, 8.91], [-3.758, 7.877, 10.11], [-0.006, 4.166, 10.222], [-3.807, 4.163, 10.194], [-0.04, 0.422, 10.191], [-7.784, 8.018, 10.247], [-6.074, 9.921, 11.246], [1.96, 2.323, 11.494], [-1.794, 2.281, 11.62], [-1.831, 6.154, 11.634], [-5.239, 6.419, 11.847], [-3.436, 8.674, 12.267], [0.154, 4.233, 12.532], [-3.695, 4.181, 12.495], [-7.898, 7.322, 12.505], [0.094, 0.309, 12.525], [-0.264, 5.963, 14.02], [-3.522, 6.247, 14.223], [-9.724, 7.648, 14.236], [2.412, 4.503, 14.327], [-7.841, 9.595, 14.243], [-4.843, 8.823, 14.319], [-2.035, 3.818, 14.466], [-6.67, 6.882, 14.46], [0.579, 2.446, 14.404], [-5.511, 4.357, 14.414], [-0.932, 2.911, 16.763], [2.123, 2.205, 16.646], [-3.925, 3.935, 16.672], [-3.21, 8.477, 16.688], [-6.32, 9.218, 16.631], [0.892, 4.954, 16.564], [0.151, 0.289, 16.686], [-2.025, 5.88, 16.728], [-5.108, 6.563, 16.71], [-8.249, 7.296, 16.655], [2.484, 4.499, 19.037], [-9.808, 7.63, 18.987], [-0.542, 5.38, 18.987], [-3.574, 6.194, 19.06], [-6.662, 6.929, 18.98], [0.553, 2.584, 19.031], [-7.878, 9.598, 18.953], [-2.454, 3.454, 19.002], [-5.496, 4.288, 19.029], [-4.756, 8.835, 18.951]]}, "structure_relaxed_in_r2scan": {"lattice_angstrom": [[3.846, 3.846, 0.0], [-11.539, 7.693, 0.0], [-5.12, 1.234, 35.374]], "species": ["Zr", "Zr", "Zr", "Ru", "Zr", "Ru", "Ru", "Ru", "Zr", "Ru", "Si", "Si", "Si", "Ru", "Si", "Si", "Zr", "Ru", "Ru", "Zr", "Si", "Si", "Si", "Si", "Zr", "Si", "Si", "Si", "Si", "Si", "Si", "Si", "Si", "Si", "Si", "Si", "Si", "Si", "Si", "Si", "Si", "Si", "Si", "Si", "Si", "Si", "Si", "Si", "Si", "Si", "Si", "Si", "Si", "Si", "Si", "Si", "Si", "Si", "Si", "Si", "Si", "Si", "Si", "Si", "Si", "Si", "Si", "Si", "Si", "Si", "Si", "Si", "Si", "Si", "Si", "Si", "Si", "Si", "Si", "Si", "Si", "Si", "Si", "Si", "Si", "Si", "Si", "Si", "Si", "Si", "Si", "Si", "Si", "Si", "Si", "Si", "Si", "Si", "Si", "Si", "Zr", "Zr", "Zr", "Zr", "Zr", "Ru", "Si", "Si", "Si", "Si", "Ru", "Ru", "Ru", "Ru", "Zr", "Zr", "Zr", "Ru", "Zr", "Zr", "Ru", "Ru", "Ru", "Ru", "Ru", "Zr", "Zr", "Zr", "Zr", "Zr", "Ru", "Ru", "Ru", "Ru", "Ru", "Zr", "Zr", "Zr", "Zr", "Zr"], "cartesian_positions_angstrom": [[-3.054, 6.061, -14.17], [-9.355, 7.6, -14.096], [-0.777, 0.778, -13.987], [-4.257, 8.652, -14.079], [0.081, 5.391, -13.996], [-1.914, 3.53, -14.036], [1.128, 2.667, -13.979], [-5.016, 4.155, -14.081], [-6.277, 6.794, -13.907], [-7.343, 9.479, -13.982], [-3.541, 3.961, -12.196], [-2.762, 8.131, -12.145], [-0.475, 3.519, -11.984], [-4.397, 6.266, -11.93], [1.951, 3.477, -11.781], [-8.055, 8.098, -11.78], [-5.456, 9.278, -11.66], [-1.459, 5.925, -11.762], [-2.238, 2.054, -11.482], [0.635, 1.02, -11.122], [-6.578, 6.39, -10.842], [-7.996, 9.928, -10.266], [-3.844, 5.169, -9.91], [-3.797, 2.798, -9.923], [-3.873, 7.812, -9.429], [-1.522, 1.854, -9.12], [-5.906, 9.658, -8.932], [-1.783, 5.734, -8.851], [1.653, 1.936, -8.781], [-5.827, 5.84, -8.616], [-1.786, 3.738, -7.588], [1.911, 3.917, -7.562], [-9.676, 7.686, -7.501], [-5.849, 7.811, -7.382], [-1.912, 7.635, -7.39], [3.802, 3.838, -6.133], [-3.875, 7.698, -6.086], [-7.784, 7.697, -6.094], [0.04, 3.859, -6.121], [-3.739, 3.834, -6.164], [0.0, 1.923, -4.76], [-7.693, 5.77, -4.76], [-7.693, 9.616, -4.76], [0.0, 5.77, -4.76], [-3.846, 5.77, -4.76], [-5.77, 9.616, -3.4], [-1.923, 5.77, -3.4], [-5.77, 5.77, -3.4], [1.923, 1.923, -3.4], [-1.923, 1.923, -3.4], [-9.616, 7.693, -2.04], [-1.923, 7.693, -2.04], [-5.77, 7.693, -2.04], [1.923, 3.846, -2.04], [-1.923, 3.846, -2.04], [-3.846, 7.693, -0.68], [0.0, 3.846, -0.68], [-3.846, 3.846, -0.68], [-7.693, 7.693, -0.68], [3.846, 3.846, -0.68], [-7.693, 5.77, 0.68], [0.0, 5.77, 0.68], [-3.846, 5.77, 0.68], [-7.693, 9.616, 0.68], [0.0, 1.923, 0.68], [-1.923, 5.77, 2.04], [1.923, 1.923, 2.04], [-1.923, 1.923, 2.04], [-5.77, 5.77, 2.04], [-5.77, 9.616, 2.04], [-1.923, 7.693, 3.4], [1.923, 3.846, 3.4], [-1.923, 3.846, 3.4], [-5.77, 7.693, 3.4], [-9.616, 7.693, 3.4], [0.0, 3.846, 4.76], [-7.693, 7.693, 4.76], [3.846, 3.846, 4.76], [-3.846, 3.846, 4.76], [-3.846, 7.693, 4.76], [0.024, 5.761, 6.11], [-7.709, 9.606, 6.124], [-0.016, 1.912, 6.119], [-3.832, 5.775, 6.114], [-7.705, 5.761, 6.132], [-1.891, 5.736, 7.455], [-5.757, 5.769, 7.463], [-1.926, 1.88, 7.502], [-9.642, 9.581, 7.481], [-5.797, 9.566, 7.501], [-5.711, 3.83, 8.797], [-9.685, 7.66, 8.869], [-1.899, 3.829, 8.868], [1.896, 3.797, 8.886], [-5.792, 7.646, 8.911], [-3.765, 8.008, 10.083], [-0.011, 4.292, 10.221], [-3.8, 4.251, 10.193], [-0.063, 0.53, 10.238], [-7.788, 8.112, 10.277], [-6.033, 9.986, 11.275], [1.976, 2.439, 11.526], [-1.699, 2.338, 11.731], [-1.776, 6.211, 11.637], [-5.263, 6.531, 11.837], [-3.386, 8.704, 12.26], [0.175, 4.264, 12.516], [-3.703, 4.246, 12.481], [-7.898, 7.418, 12.521], [0.139, 0.341, 12.546], [-0.193, 6.017, 13.99], [-3.587, 6.285, 14.238], [-9.698, 7.686, 14.279], [2.476, 4.502, 14.378], [-7.851, 9.665, 14.311], [-4.841, 8.868, 14.34], [-2.013, 3.907, 14.459], [-6.678, 6.951, 14.459], [0.572, 2.496, 14.413], [-5.52, 4.363, 14.43], [-0.935, 2.999, 16.784], [2.122, 2.239, 16.695], [-3.942, 3.936, 16.711], [-3.22, 8.519, 16.692], [-6.326, 9.238, 16.672], [0.9, 5.0, 16.58], [0.15, 0.339, 16.733], [-2.034, 5.872, 16.751], [-5.105, 6.576, 16.716], [-8.25, 7.324, 16.694], [2.488, 4.55, 19.038], [-9.804, 7.664, 19.023], [-0.552, 5.371, 19.02], [-3.578, 6.211, 19.046], [-6.665, 6.941, 18.984], [0.552, 2.636, 19.03], [-7.888, 9.62, 18.984], [-2.472, 3.455, 19.041], [-5.492, 4.286, 19.027], [-4.755, 8.859, 18.951]]}}], "notes_on_the_results": {"notes": ["in all of its cells the two crystals have mixed, so the interface isn't abrupt: the barrier there is that of the mixed layer found, and not of the contact's own crystal and face, and the interface energy includes the heat of that reaction, as far as this thin cell and short search let it go", "the search could add or remove atoms at the chemical potentials given, as if from a reservoir, and the interface energy includes what that gained; had the two crystals been their only source, with pure elements left over, the same cells would give 0.55 J/m², or less if those elements reacted in turn"]}, "run_times": ["structure search with the learned potential PET-MAD, 6 runs (120 to 178 atoms): 486 to 1,189 s each on 16 vCPUs (AMD EPYC).", "r²SCAN relaxation in our DFT code, 2 runs (140 to 174 atoms): 218 to 296 s each on 16 vCPUs (AMD EPYC).", "r²SCAN single point in our DFT code (174 atoms): 492 s on 16 vCPUs (AMD EPYC).", "r²SCAN single point in our DFT code (140 atoms): 105 s on 16 vCPUs (AMD EPYC)."]}